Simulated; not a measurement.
{"formula": "Nb12Ge3As", "space_group": "Pmmm", "property": "electric field gradients and quadrupole couplings", "method": {"name": "r²SCAN", "program": "dft", "known_error": "In our tests on 74 crystals, 83 quadrupole couplings of various elements lay typically 10% from the measured ones, and within 25% four times in five, though small ones can be far off."}, "notes": ["The gradients are for atoms at rest. Vzz is the tensor's principal value of largest size. A coupling is the size of eQVzz/h, for the isotope's tabulated quadrupole moment Q (Stone, IAEA, INDC(NDS)-0833, 2021). A site's number counts its element's sites in the structure's order."], "caution": "Some of these results are doubtful; see the notes after them.", "values": {"sites": {"Nb1": {"Vzz_1e21_V_per_m2": 7.75, "asymmetry": 0.02, "isotope": "93Nb", "quadrupole_coupling_size_MHz": 60.0, "highest_NQR_line_MHz": 9.99}, "Nb2": {"Vzz_1e21_V_per_m2": 6.34, "asymmetry": 0.52, "isotope": "93Nb", "quadrupole_coupling_size_MHz": 49.1, "highest_NQR_line_MHz": 8.0}, "Nb3": {"Vzz_1e21_V_per_m2": 9.31, "asymmetry": 0.02, "isotope": "93Nb", "quadrupole_coupling_size_MHz": 72.0, "highest_NQR_line_MHz": 12.0}, "Nb4": {"Vzz_1e21_V_per_m2": 6.01, "asymmetry": 0.65, "isotope": "93Nb", "quadrupole_coupling_size_MHz": 46.5, "highest_NQR_line_MHz": 7.48}, "Nb5": {"Vzz_1e21_V_per_m2": 7.5, "asymmetry": 0.13, "isotope": "93Nb", "quadrupole_coupling_size_MHz": 58.0, "highest_NQR_line_MHz": 9.66}, "Ge1": {"Vzz_1e21_V_per_m2": 0.05, "asymmetry": 0.06, "isotope": "73Ge", "quadrupole_coupling_size_MHz": 0.246, "highest_NQR_line_MHz": 0.041}, "Ge2": {"Vzz_1e21_V_per_m2": 0.04}, "As": {"Vzz_1e21_V_per_m2": 0.19, "asymmetry": 0.03, "Vzz_axis": "along b", "isotope": "75As", "quadrupole_coupling_size_MHz": 1.46, "highest_NQR_line_MHz": 0.73}}}, "structure": {"cell": {"a": 5.141, "b": 5.146, "c": 10.278}, "sites": [["Nb", "2m", 0, 0.2528, 0], ["Nb", "2n", 0, 0.2502, 0.5], ["Nb", "2s", 0.5, 0, 0.1235], ["Nb", "2s", 0.5, 0, 0.3761], ["Nb", "4x", 0.2503, 0.5, 0.2505], ["Ge", "1f", 0.5, 0.5, 0], ["Ge", "2q", 0, 0, 0.2498], ["As", "1h", 0.5, 0.5, 0.5]], "relaxed_in": "r²SCAN", "starting_structure": "a calculated one, made by putting other elements into a structure from the Materials Project or the Crystallography Open Database and relaxing it with the learned potential PET-OMat"}, "ground_state": {"method": "r²SCAN", "program": "dft", "energy_above_hull_meV_per_atom": 56, "magnetic_order": "none"}, "notes_on_the_results": {"notes": ["At As, a coarser mesh of k-points changes the gradient by 6%.", "By Löwdin's projections, As's p orbital along the axis of Vzz holds 1.20 electrons, and the two across it 1.21 each on average. These counts move charge from anions to cations, so they compare only between sites with like neighbours, and to about 0.03 electron. In our tests an imbalance of under 0.2 electron followed the gradient poorly.", "At Nb1, Nb2, Nb3, Nb4, Nb5, Ge1 and Ge2, a coarser mesh of k-points may change the gradient by up to a quarter, or by 0.04 × 10²¹ V/m² where it is small.", "At Ge2 the asymmetry comes out as 0.20, and 73Ge's coupling and highest NQR line as 0.177 and 0.029 MHz. Only Vzz is given as a value, and it shows only that the gradient is near zero, since in a metal so small a one may be mostly the k-mesh's noise."]}, "run_times": {"this_property": ["r²SCAN single point with electric field gradients, 2 runs (16 atoms): 9 s (320 k-points) and 26 s (700 k-points) on 16 vCPUs (AMD EPYC).", "r²SCAN single point (16 atoms, 320 k-points, spin-polarised): 82 s on 16 vCPUs (AMD EPYC).", "Together these used 31 vCPU-minutes."]}}